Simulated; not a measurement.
{"formula": "BiInTeS2", "space_group": "P2_1/m", "property": "electric field gradients and quadrupole couplings", "method": {"name": "r²SCAN+rVV10", "program": "dft", "known_error": "In our tests on 74 crystals, 83 quadrupole couplings of various elements lay typically 10% from the measured ones, and within 25% four times in five, though small ones can be far off."}, "notes": ["The gradients are for atoms at rest. Vzz is the tensor's principal value of largest size. A coupling is the size of eQVzz/h, for the isotope's tabulated quadrupole moment Q (Stone, IAEA, INDC(NDS)-0833, 2021, and for Bi arXiv:2503.19488). A site's number counts its element's sites in the structure's order. The gradients are calculated with harder PAW data than usual, which can change the gradients at elements other than Bi by about a tenth.", "Spin–orbit coupling is left out, which can move the gradients at and beside Bi, In and Te. In our tests it moved some heavy elements' by next to nothing, and Bi's in Bi₂Se₃ by over half.", "The remaining notes are on the crystal's structure and ground state.", "With spin–orbit coupling a gap in r²SCAN+rVV10 is usually too narrow, so it needn't be nearer the real one than the gap without."], "caution": "Some of these results are doubtful; see the notes after them.", "structure": {"cell": {"a": 6.748, "b": 5.321, "c": 7.947, "beta": 96.66}, "sites": [["Bi", "2e", 0.2416, 0.25, 0.4084], ["In", "2e", 0.1172, 0.25, 0.8619], ["Te", "2e", 0.4946, 0.25, 0.7628], ["S", "2e", 0.9015, 0.25, 0.5711], ["S", "2e", 0.9453, 0.25, 0.1215]], "relaxed_in": "r²SCAN+rVV10", "starting_structure": "a calculated one from the Alexandria database"}, "values": {"sites": {"Bi": {"Vzz_1e21_V_per_m2": 22.4, "asymmetry": 0.96, "Vzz_axis": "along b", "isotope": "209Bi", "quadrupole_coupling_size_MHz": 228, "highest_NQR_line_MHz": 35.1}, "In": {"Vzz_1e21_V_per_m2": -13.5, "asymmetry": 0.29, "isotope": "115In", "quadrupole_coupling_size_MHz": 251, "highest_NQR_line_MHz": 41.6}, "Te": {"Vzz_1e21_V_per_m2": 25.8, "asymmetry": 0.91}, "S1": {"Vzz_1e21_V_per_m2": 2.79, "asymmetry": 0.78, "isotope": "33S", "quadrupole_coupling_size_MHz": 4.68, "highest_NQR_line_MHz": 2.57}, "S2": {"Vzz_1e21_V_per_m2": 4.32, "asymmetry": 0.65, "isotope": "33S", "quadrupole_coupling_size_MHz": 7.25, "highest_NQR_line_MHz": 3.87}}}, "ground_state": {"method": "r²SCAN+rVV10", "program": "dft", "energy_above_hull_meV_per_atom": 110, "magnetic_order": "none"}, "notes_on_the_results": {"notes": ["By Löwdin's projections, Bi's p orbital along the axis of Vzz holds 0.70 electrons, and the two across it 0.78 each on average. These counts move charge from anions to cations, so they compare only between sites with like neighbours, and to about 0.03 electron. In our tests an imbalance of under 0.2 electron followed the gradient poorly.", "Where the asymmetry is near 1, Vzz's sign and axis say little.", "The remaining notes are on the crystal's structure and ground state.", "Spin–orbit coupling narrows the gap in r²SCAN+rVV10 little, if at all. In our tests on such compounds of Pb, Bi or Po, that gap was typically 20 to 30% narrower than HSE06's, which may itself be too wide."]}, "run_times": {"this_property": ["r²SCAN+rVV10 single point with electric field gradients (10 atoms, 150 k-points, 800 eV cutoff): 19 s on 16 vCPUs (AMD EPYC).", "r²SCAN+rVV10 single point (10 atoms, 150 k-points): 14 s on 16 vCPUs (AMD EPYC).", "Together these used 8.8 vCPU-minutes."]}}